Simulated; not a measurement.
{"formula": "U6Co", "space_group": "I4/mcm", "property": "plasma frequency and Fermi velocity", "method": {"name": "r²SCAN", "program": "The DFT code and BoltzTraP2 26.3.1", "known_error": "In our tests on 28 metals, its plasma frequencies missed the measured ones by 13% in the median and were mostly too high, most of all in the magnets Fe and FeSn, at 1.7 and 2.6 times the measured."}, "notes": ["BoltzTraP2 interpolated the bands from 7216 irreducible k-points. The sums over the Fermi surface are at 300 K, without spin–orbit coupling, averaged over magnetic domains. The plasma frequency is Drude's, unscreened. All electrons are taken to have one mean free path λ, which isn't calculated. Correlations that make electrons heavier are left out.", "In reality an actinide's 5f bands are much changed by spin–orbit coupling and by correlation, which are left out, so these figures are only a rough guide wherever those bands reach the Fermi level.", "These are the figures of the magnetic order that is given, and can change much with that order.", "The remaining notes are on the crystal's structure and ground state.", "r²SCAN puts the magnetic metals Cr, Fe and Co too low in energy beside many of their compounds, so one that has been made can seem unstable, most of all where that element is among its competing phases.", "A partly filled 5f shell has several states in r²SCAN, and a calculation can end in one that is up to 0.1 eV per atom above the lowest, with another gap and another ranking of the magnetic orders. In our tests, r²SCAN's volumes for metals with moments on uranium ran from 4% too small to 7% too large.", "DFT can miss strong correlation in the 5f bands of uranium, so the real states at the Fermi level may be quite different.", "r²SCAN can give a metal moments that are too large, or that the real one lacks, and can choose the wrong order."], "caution": "The crystal's structure or ground state is in some doubt; see the notes after the results.", "values": {"plasma_frequency_eV": 2.45, "rms_fermi_velocity_1e5_m_per_s": 1.65, "resistivity_times_mean_free_path_1e-16_ohm_m2": 15.2, "lowest_plasma_frequency_eV": 2.14, "highest_plasma_frequency_eV": 2.96, "resistivity_times_mean_free_path_along_best_axis_1e-16_ohm_m2": 11.5, "resistivity_times_mean_free_path_along_worst_axis_1e-16_ohm_m2": 18.1, "spin_polarisation_of_current_percent": -3}, "structure": {"cell": {"a": 10.193, "c": 5.189}, "sites": [["U", "8h", 0.0915, 0.5915, 0], ["U", "16k", 0.1072, 0.2151, 0], ["Co", "4a", 0, 0, 0.25]], "relaxed_in": "r²SCAN", "starting_structure": "a calculated one from the Materials Project"}, "ground_state": {"method": "r²SCAN", "program": "dft", "energy_above_hull_meV_per_atom": 40, "magnetic_order": "ferrimagnetic", "kind_of_order_is_decided_in_this_method": false}, "notes_on_the_results": {"notes": ["The plasma frequency is 2.14 eV in the ab plane and 2.96 along c, with a root mean square of 2.45.", "The resistivity times λ is 18.1 × 10⁻¹⁶ Ω m² in the ab plane and 11.5 along c, with a harmonic mean of 15.2.", "The mean plasma frequency is 1.71 eV for the majority spin and 1.75 eV for the minority spin, which add in squares. In these sums the two spins have 0.91 and 0.72 states per eV and atom, with root-mean-square velocities of 1.54 and 1.78 × 10⁵ m/s. With one relaxation time, the current's spin polarisation is 3%, in favour of the minority spin.", "The remaining notes are on the crystal's structure and ground state.", "The ground state's moments on uranium are the spins alone, without the orbital moments that spin–orbit coupling brings. The real moments on uranium, and their order, may be quite different, and in many such metals they vanish.", "The magnetic order is undecided, since the lowest states are too close to rank with confidence.", "In its magnetic order, a distortion strains the crystal by up to 1.5% and shifts atoms by up to 0.03 Å, which is averaged out in the structure that is given."]}, "run_times": {"this_property": ["r²SCAN single point with band energies, 38 runs (14 atoms, 320 k-points, spin-polarised): from 3.6 min (bands at 69 k-points) to 7.4 min (bands at 360 k-points) on 16 vCPUs (AMD EPYC), summing to 3.0 h.", "BoltzTraP2, band interpolation and Boltzmann transport, 5 runs (14 atoms): from 7 s (36 bands, 69 irreducible k-points) to 43 s (37 bands, 2,494 irreducible k-points) on 4 vCPUs (Intel Xeon), summing to 76 s.", "BoltzTraP2, band interpolation and Boltzmann transport (14 atoms, 38 bands, 7,216 irreducible k-points): 3.2 min on 32 vCPUs (Intel Xeon).", "Together these used 49 vCPU-hours."]}}